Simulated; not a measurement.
{"formula": "OsSe2", "space_group": "C2/m", "property": "electric field gradients and quadrupole couplings", "method": {"name": "r²SCAN+rVV10", "program": "dft", "known_error": "These runs use's own PAW data, which differ from the ground state's."}, "notes": ["The gradients are for atoms at rest. Vzz is the tensor's principal value of largest size. A coupling is the size of eQVzz/h, for the isotope's tabulated quadrupole moment Q (Stone, IAEA, INDC(NDS)-0833, 2021). A site's number counts its element's sites in the structure's order.", "Spin–orbit coupling is left out, which can move the gradients at and beside Os. In our tests it moved some heavy elements' by next to nothing, and Bi's in Bi₂Se₃ by over half.", "We haven't compared a gradient at Os with measurement, so the known error doesn't cover it.", "The remaining notes are on the crystal's structure and ground state.", "With spin–orbit coupling a gap in r²SCAN+rVV10 is usually too narrow, so it needn't be nearer the real one than the gap without."], "caution": "The crystal's structure or ground state is in some doubt; see the notes after the results.", "values": {"sites": {"Os": {"Vzz_1e21_V_per_m2": 18.3, "asymmetry": 0.05, "Vzz_axis": "towards a neighbouring Se", "isotope": "189Os", "quadrupole_coupling_size_MHz": 381, "highest_NQR_line_MHz": 190}, "Se1": {"Vzz_1e21_V_per_m2": -15.8, "asymmetry": 0.09}, "Se2": {"Vzz_1e21_V_per_m2": -15.6, "asymmetry": 0.16}}}, "structure": {"cell": {"a": 12.427, "b": 3.634, "c": 5.712, "beta": 102.47}, "sites": [["Os", "4i", 0.2479, 0, 0.3019], ["Se", "4i", 0.1489, 0, 0.8581], ["Se", "4i", 0.3867, 0, 0.662]], "relaxed_in": "r²SCAN+rVV10", "starting_structure": "a calculated one from the Alexandria database"}, "ground_state": {"method": "r²SCAN+rVV10", "program": "dft", "energy_above_hull_meV_per_atom": 66, "magnetic_order": "none"}, "notes_on_the_results": {"notes": ["By Löwdin's projections in the DFT code, Os's d orbitals hold 6.93 electrons, and dxy + dx²−y² − (dxz + dyz)/2 − dz² is +0.36, with z along the axis of Vzz. These counts move charge from anions to cations, so they compare only between sites with like neighbours, and to about 0.03 electron. A positive imbalance makes Vzz more positive, but uneven p orbitals, which aren't counted, often outweigh it.", "The remaining notes are on the crystal's structure and ground state.", "The crystal lies 66 meV per atom above another structure of this formula, a measured one (COD 9012407) in space group Pa-3.", "At its size, the gap in r²SCAN+rVV10 is typically 20 to 40% too narrow, by our tests, and can be under half the real one."]}, "run_times": {"this_property": ["r²SCAN+rVV10 single point with electric field gradients (6 atoms, 360 k-points): 17 s on 4 vCPUs (Intel Xeon).", "r²SCAN+rVV10 single point (6 atoms, 360 k-points): 21 s on 4 vCPUs (Intel Xeon).", "Together these used 2.5 vCPU-minutes."]}}